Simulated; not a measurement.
{"formula": "Bi2W2O9", "space_group": "Pbcn", "property": "electric field gradients and quadrupole couplings", "method": {"name": "r²SCAN", "program": "dft", "known_error": "In our tests on 74 crystals, 83 quadrupole couplings of various elements lay typically 10% from the measured ones, and within 25% four times in five, though small ones can be far off."}, "notes": ["The gradients are for atoms at rest. Vzz is the tensor's principal value of largest size. A coupling is the size of eQVzz/h, for the isotope's tabulated quadrupole moment Q (Stone, IAEA, INDC(NDS)-0833, 2021, and for Bi arXiv:2503.19488). A site's number counts its element's sites in the structure's order. The gradients are calculated with harder PAW data than usual, which can change the gradients at elements other than Bi by about a tenth.", "Spin–orbit coupling is left out, which can move the gradients at and beside Bi and W. In our tests it moved some heavy elements' by next to nothing, and Bi's in Bi₂Se₃ by over half."], "caution": "Some of these results are doubtful; see the notes after them.", "values": {"sites": {"Bi": {"Vzz_1e21_V_per_m2": -41.1, "asymmetry": 0.44, "Vzz_axis": "at 18° to its shortest bond (to O)", "isotope": "209Bi", "quadrupole_coupling_size_MHz": 419, "highest_NQR_line_MHz": 68.8}, "W": {"Vzz_1e21_V_per_m2": -27.8, "asymmetry": 0.49}, "O1": {"Vzz_1e21_V_per_m2": 5.87, "asymmetry": 0.41, "isotope": "17O", "quadrupole_coupling_size_MHz": 3.63, "highest_NQR_line_MHz": 1.06}, "O2": {"Vzz_1e21_V_per_m2": 2.27, "asymmetry": 0.54, "isotope": "17O", "quadrupole_coupling_size_MHz": 1.4, "highest_NQR_line_MHz": 0.4}, "O3": {"Vzz_1e21_V_per_m2": 3.17, "asymmetry": 0.14, "isotope": "17O", "quadrupole_coupling_size_MHz": 1.96, "highest_NQR_line_MHz": 0.586}, "O4": {"Vzz_1e21_V_per_m2": -1.75, "asymmetry": 0.85, "isotope": "17O", "quadrupole_coupling_size_MHz": 1.08, "highest_NQR_line_MHz": 0.293}, "O5": {"Vzz_1e21_V_per_m2": -3.3, "asymmetry": 0.94, "isotope": "17O", "quadrupole_coupling_size_MHz": 2.04, "highest_NQR_line_MHz": 0.545}}}, "structure": {"cell": {"a": 23.836, "b": 5.436, "c": 5.458}, "sites": [["Bi", "8d", 0.1963, 0.2282, 0.1342], ["W", "8d", 0.0764, 0.2543, 0.6666], ["O", "4c", 0, 0.6911, 0.25], ["O", "8d", 0.0655, 0.0424, 0.4254], ["O", "8d", 0.0879, 0.4694, 0.9937], ["O", "8d", 0.1515, 0.1809, 0.7268], ["O", "8d", 0.2498, 0.012, 0.4141]], "relaxed_in": "r²SCAN", "starting_structure": "a measured one from the Crystallography Open Database"}, "ground_state": {"method": "r²SCAN", "program": "dft", "energy_above_hull_meV_per_atom": 0, "magnetic_order": "none"}, "notes_on_the_results": {"notes": ["By Löwdin's projections, Bi's p orbital along the axis of Vzz holds 0.61 electrons, and the two across it 0.50 each on average. These counts move charge from anions to cations, so they compare only between sites with like neighbours, and to about 0.03 electron. In our tests an imbalance of under 0.2 electron followed the gradient poorly.", "Where the asymmetry is near 1, Vzz's sign and axis say little.", "The remaining notes are on the crystal's structure and ground state.", "The crystal's relaxation began in space group Pna2_1 with 52 atoms in the primitive cell, and ended within 0.03 Å of the higher symmetry of space group Pbcn.", "Without spin–orbit coupling, a wide gap in r²SCAN of an oxide of Bi is typically within about 10% of the measured edge of absorption."]}, "run_times": {"this_property": ["r²SCAN single point with electric field gradients (52 atoms, 50 k-points, 800 eV cutoff): 3.7 min on 16 vCPUs (Intel Xeon).", "r²SCAN single point (52 atoms, 50 k-points): 43 s on 16 vCPUs (AMD EPYC).", "Together these used 70 vCPU-minutes."]}}